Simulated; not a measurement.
{"series": "Quadrupole couplings: perfect cells of amorphous InGaZnO₄ of low density (4.75 g/cm³)", "what_changes": "the cell, or the atom", "about": "These values are gathered from the members' own records, and the series may have further members that aren't given here. A pair of members is compared in the methods that have both. The methods disagree on it if two put it in opposite orders, each by more than any stated margin, and it's otherwise too close to tell if one is within that margin. Signs are counted likewise. A percentage is null where the mean size is within the margin. Agreement between methods doesn't show that they're right.", "quantities": [{"quantity": "the mean size of ¹¹⁵In's C_Q over a cell's atoms, in MHz", "methods_and_checks": ["Plane-wave PAW DFT in VASP 6.6.1, with the potentials In_d, Ga_d_GW, Zn, O and H, at 450 eV, in a periodic amorphous cell of about 72 metal atoms, made self-consistent at the one k-point (¼, ¼, ¼). Each run begins with a rough one in PBEsol, which in a charged cell gives a BRMIX warning, as it starts from neutral atoms. Every run is a single point at a structure that r²SCAN relaxed in our DFT code, in a cell that a learned potential had quenched. r²SCAN and LAK are meta-GGAs, and HSE06 is a screened hybrid. A quadrupole coupling, as NMR sees it, is C_Q = eQV_zz/h, where V_zz is the largest principal value in size of the electric field gradient at the nucleus, with the atoms at rest and no spin. η is that tensor's asymmetry, from 0 to 1, and near 1 the sign of C_Q means little. Q is 2.85783 for ²H, −25.58 for ¹⁷O, 772 for ¹¹⁵In, 107 for ⁷¹Ga and 122 for ⁶⁷Zn, in mb (Pyykkö, Mol. Phys. 116, 1328, 2018), the last good to 8%. The cores are frozen, so their polarisation is left out. Semicore r²SCAN frees the s and p shells under the metals' d shells, with their _sv_GW potentials at 520 eV. In, Ga and Zn count as bonded to O within 2.65, 2.35 and 2.5 Å, and to H within 2.45, 2.2 and 2.25, and H to O within 1.3. Against PySCF's r²SCAN with all electrons in 11 small molecules, the gradients at In, Ga and Zn were on average 10 to 12% too small with the usual potentials, and 2 to 4% with semicore ones, which free the next s and p shells. With either they were about 4% too small at O, and 3% too large at H. In four cells of amorphous InGaZnO₄, semicore potentials raised In's by 10%, Ga's by 9% and Zn's by 4%. No value here is corrected for that. In five defects' cells with the usual potentials, a cutoff of 600 eV or four k-points moved an element's in r²SCAN by under 1% on average. No larger cell was tried, and no second code has repeated a film. Against seven measured couplings of Zn, Ga and O in crystalline oxides and hydroxides, r²SCAN's median miss was 20%, which misses our bar of 15%, LAK's 20% and HSE06's 18%. r²SCAN's were 20 to 26% too small at three Ga, 43% at the one Zn, and up to 17% too large at three O. With semicore potentials, which we tried afterwards, its median miss was 18%. We found none at In or H, or in a film."], "members": [{"member": "cell 1", "r²SCAN": 266.0, "LAK": 262.0, "HSE06": 281.0, "semicore r²SCAN": 293.0}, {"member": "cell 2", "r²SCAN": 213.0, "LAK": 211.0, "HSE06": 226.0, "semicore r²SCAN": 232.0}, {"member": "cell 3", "r²SCAN": 205.0, "LAK": 202.0, "HSE06": 217.0, "semicore r²SCAN": 225.0}, {"member": "cell 4", "r²SCAN": 231.0, "LAK": 227.0, "HSE06": 245.0, "semicore r²SCAN": 255.0}, {"member": "cell 5", "r²SCAN": 232.0, "LAK": 229.0, "HSE06": 246.0, "semicore r²SCAN": 253.0}, {"member": "cell 6", "r²SCAN": 219.0, "LAK": 216.0, "HSE06": 232.0, "semicore r²SCAN": 240.0}, {"member": "cell 7", "r²SCAN": 230.0, "LAK": 227.0, "HSE06": 244.0, "semicore r²SCAN": 252.0}, {"member": "cell 8", "r²SCAN": 188.0, "LAK": 185.0, "HSE06": 199.0, "semicore r²SCAN": 206.0}], "agreement": {"margin": 2.0, "all methods": {"on_each_member's_sign": {"agree": 8, "disagree": 0}, "on_each_pair's_order": {"agree": 25, "disagree": 0, "too_close_to_tell": 3}}, "LAK against r²SCAN": {"on_each_member's_sign": {"agree": 8, "disagree": 0}, "on_each_pair's_order": {"agree": 25, "disagree": 0, "too_close_to_tell": 3}, "mean_difference": -3.12, "mean_absolute_difference_as_percent_of_the_mean_size": 1.4, "mean_absolute_difference_in_changes_between_members_as_percent_of_their_mean_size": 2.5}, "HSE06 against r²SCAN": {"on_each_member's_sign": {"agree": 8, "disagree": 0}, "on_each_pair's_order": {"agree": 25, "disagree": 0, "too_close_to_tell": 3}, "mean_difference": 13.2, "mean_absolute_difference_as_percent_of_the_mean_size": 5.9, "mean_absolute_difference_in_changes_between_members_as_percent_of_their_mean_size": 5.6}, "semicore r²SCAN against r²SCAN": {"on_each_member's_sign": {"agree": 8, "disagree": 0}, "on_each_pair's_order": {"agree": 25, "disagree": 0, "too_close_to_tell": 3}, "mean_difference": 21.5, "mean_absolute_difference_as_percent_of_the_mean_size": 9.6, "mean_absolute_difference_in_changes_between_members_as_percent_of_their_mean_size": 12.6}}}, {"quantity": "the mean size of ⁷¹Ga's C_Q over a cell's atoms, in MHz", "methods_and_checks": ["Plane-wave PAW DFT in VASP 6.6.1, with the potentials In_d, Ga_d_GW, Zn, O and H, at 450 eV, in a periodic amorphous cell of about 72 metal atoms, made self-consistent at the one k-point (¼, ¼, ¼). Each run begins with a rough one in PBEsol, which in a charged cell gives a BRMIX warning, as it starts from neutral atoms. Every run is a single point at a structure that r²SCAN relaxed in our DFT code, in a cell that a learned potential had quenched. r²SCAN and LAK are meta-GGAs, and HSE06 is a screened hybrid. A quadrupole coupling, as NMR sees it, is C_Q = eQV_zz/h, where V_zz is the largest principal value in size of the electric field gradient at the nucleus, with the atoms at rest and no spin. η is that tensor's asymmetry, from 0 to 1, and near 1 the sign of C_Q means little. Q is 2.85783 for ²H, −25.58 for ¹⁷O, 772 for ¹¹⁵In, 107 for ⁷¹Ga and 122 for ⁶⁷Zn, in mb (Pyykkö, Mol. Phys. 116, 1328, 2018), the last good to 8%. The cores are frozen, so their polarisation is left out. Semicore r²SCAN frees the s and p shells under the metals' d shells, with their _sv_GW potentials at 520 eV. In, Ga and Zn count as bonded to O within 2.65, 2.35 and 2.5 Å, and to H within 2.45, 2.2 and 2.25, and H to O within 1.3. Against PySCF's r²SCAN with all electrons in 11 small molecules, the gradients at In, Ga and Zn were on average 10 to 12% too small with the usual potentials, and 2 to 4% with semicore ones, which free the next s and p shells. With either they were about 4% too small at O, and 3% too large at H. In four cells of amorphous InGaZnO₄, semicore potentials raised In's by 10%, Ga's by 9% and Zn's by 4%. No value here is corrected for that. In five defects' cells with the usual potentials, a cutoff of 600 eV or four k-points moved an element's in r²SCAN by under 1% on average. No larger cell was tried, and no second code has repeated a film. Against seven measured couplings of Zn, Ga and O in crystalline oxides and hydroxides, r²SCAN's median miss was 20%, which misses our bar of 15%, LAK's 20% and HSE06's 18%. r²SCAN's were 20 to 26% too small at three Ga, 43% at the one Zn, and up to 17% too large at three O. With semicore potentials, which we tried afterwards, its median miss was 18%. We found none at In or H, or in a film."], "members": [{"member": "cell 1", "r²SCAN": 17.3, "LAK": 17.3, "HSE06": 18.0, "semicore r²SCAN": 18.8}, {"member": "cell 2", "r²SCAN": 18.7, "LAK": 18.7, "HSE06": 19.4, "semicore r²SCAN": 20.2}, {"member": "cell 3", "r²SCAN": 16.2, "LAK": 16.3, "HSE06": 16.9, "semicore r²SCAN": 17.7}, {"member": "cell 4", "r²SCAN": 18.7, "LAK": 18.7, "HSE06": 19.5, "semicore r²SCAN": 20.2}, {"member": "cell 5", "r²SCAN": 16.8, "LAK": 16.8, "HSE06": 17.4, "semicore r²SCAN": 18.1}, {"member": "cell 6", "r²SCAN": 17.7, "LAK": 17.7, "HSE06": 18.4, "semicore r²SCAN": 19.3}, {"member": "cell 7", "r²SCAN": 17.0, "LAK": 17.1, "HSE06": 17.7, "semicore r²SCAN": 18.4}, {"member": "cell 8", "r²SCAN": 17.6, "LAK": 17.6, "HSE06": 18.3, "semicore r²SCAN": 19.1}], "agreement": {"margin": 0.2, "all methods": {"on_each_member's_sign": {"agree": 8, "disagree": 0}, "on_each_pair's_order": {"agree": 24, "disagree": 0, "too_close_to_tell": 4}}, "LAK against r²SCAN": {"on_each_member's_sign": {"agree": 8, "disagree": 0}, "on_each_pair's_order": {"agree": 24, "disagree": 0, "too_close_to_tell": 4}, "mean_difference": 0.025, "mean_absolute_difference_as_percent_of_the_mean_size": 0.1, "mean_absolute_difference_in_changes_between_members_as_percent_of_their_mean_size": 4.1}, "HSE06 against r²SCAN": {"on_each_member's_sign": {"agree": 8, "disagree": 0}, "on_each_pair's_order": {"agree": 25, "disagree": 0, "too_close_to_tell": 3}, "mean_difference": 0.7, "mean_absolute_difference_as_percent_of_the_mean_size": 4.0, "mean_absolute_difference_in_changes_between_members_as_percent_of_their_mean_size": 4.8}, "semicore r²SCAN against r²SCAN": {"on_each_member's_sign": {"agree": 8, "disagree": 0}, "on_each_pair's_order": {"agree": 25, "disagree": 0, "too_close_to_tell": 3}, "mean_difference": 1.48, "mean_absolute_difference_as_percent_of_the_mean_size": 8.4, "mean_absolute_difference_in_changes_between_members_as_percent_of_their_mean_size": 8.8}}}, {"quantity": "the mean size of ⁶⁷Zn's C_Q over a cell's atoms, in MHz", "methods_and_checks": ["Plane-wave PAW DFT in VASP 6.6.1, with the potentials In_d, Ga_d_GW, Zn, O and H, at 450 eV, in a periodic amorphous cell of about 72 metal atoms, made self-consistent at the one k-point (¼, ¼, ¼). Each run begins with a rough one in PBEsol, which in a charged cell gives a BRMIX warning, as it starts from neutral atoms. Every run is a single point at a structure that r²SCAN relaxed in our DFT code, in a cell that a learned potential had quenched. r²SCAN and LAK are meta-GGAs, and HSE06 is a screened hybrid. A quadrupole coupling, as NMR sees it, is C_Q = eQV_zz/h, where V_zz is the largest principal value in size of the electric field gradient at the nucleus, with the atoms at rest and no spin. η is that tensor's asymmetry, from 0 to 1, and near 1 the sign of C_Q means little. Q is 2.85783 for ²H, −25.58 for ¹⁷O, 772 for ¹¹⁵In, 107 for ⁷¹Ga and 122 for ⁶⁷Zn, in mb (Pyykkö, Mol. Phys. 116, 1328, 2018), the last good to 8%. The cores are frozen, so their polarisation is left out. Semicore r²SCAN frees the s and p shells under the metals' d shells, with their _sv_GW potentials at 520 eV. In, Ga and Zn count as bonded to O within 2.65, 2.35 and 2.5 Å, and to H within 2.45, 2.2 and 2.25, and H to O within 1.3. Against PySCF's r²SCAN with all electrons in 11 small molecules, the gradients at In, Ga and Zn were on average 10 to 12% too small with the usual potentials, and 2 to 4% with semicore ones, which free the next s and p shells. With either they were about 4% too small at O, and 3% too large at H. In four cells of amorphous InGaZnO₄, semicore potentials raised In's by 10%, Ga's by 9% and Zn's by 4%. No value here is corrected for that. In five defects' cells with the usual potentials, a cutoff of 600 eV or four k-points moved an element's in r²SCAN by under 1% on average. No larger cell was tried, and no second code has repeated a film. Against seven measured couplings of Zn, Ga and O in crystalline oxides and hydroxides, r²SCAN's median miss was 20%, which misses our bar of 15%, LAK's 20% and HSE06's 18%. r²SCAN's were 20 to 26% too small at three Ga, 43% at the one Zn, and up to 17% too large at three O. With semicore potentials, which we tried afterwards, its median miss was 18%. We found none at In or H, or in a film."], "members": [{"member": "cell 1", "r²SCAN": 29.9, "LAK": 30.3, "HSE06": 30.4, "semicore r²SCAN": 30.8}, {"member": "cell 2", "r²SCAN": 28.9, "LAK": 29.4, "HSE06": 29.6, "semicore r²SCAN": 29.9}, {"member": "cell 3", "r²SCAN": 25.4, "LAK": 25.7, "HSE06": 26.2, "semicore r²SCAN": 26.2}, {"member": "cell 4", "r²SCAN": 27.0, "LAK": 27.4, "HSE06": 27.6, "semicore r²SCAN": 27.8}, {"member": "cell 5", "r²SCAN": 24.1, "LAK": 24.4, "HSE06": 24.8, "semicore r²SCAN": 24.9}, {"member": "cell 6", "r²SCAN": 27.6, "LAK": 27.9, "HSE06": 28.4, "semicore r²SCAN": 28.5}, {"member": "cell 7", "r²SCAN": 27.0, "LAK": 27.4, "HSE06": 27.9, "semicore r²SCAN": 28.0}, {"member": "cell 8", "r²SCAN": 32.3, "LAK": 32.6, "HSE06": 33.1, "semicore r²SCAN": 33.5}], "agreement": {"margin": 0.2, "all methods": {"on_each_member's_sign": {"agree": 8, "disagree": 0}, "on_each_pair's_order": {"agree": 27, "disagree": 0, "too_close_to_tell": 1}}, "LAK against r²SCAN": {"on_each_member's_sign": {"agree": 8, "disagree": 0}, "on_each_pair's_order": {"agree": 27, "disagree": 0, "too_close_to_tell": 1}, "mean_difference": 0.362, "mean_absolute_difference_as_percent_of_the_mean_size": 1.3, "mean_absolute_difference_in_changes_between_members_as_percent_of_their_mean_size": 2.7}, "HSE06 against r²SCAN": {"on_each_member's_sign": {"agree": 8, "disagree": 0}, "on_each_pair's_order": {"agree": 27, "disagree": 0, "too_close_to_tell": 1}, "mean_difference": 0.725, "mean_absolute_difference_as_percent_of_the_mean_size": 2.6, "mean_absolute_difference_in_changes_between_members_as_percent_of_their_mean_size": 4.9}, "semicore r²SCAN against r²SCAN": {"on_each_member's_sign": {"agree": 8, "disagree": 0}, "on_each_pair's_order": {"agree": 27, "disagree": 0, "too_close_to_tell": 1}, "mean_difference": 0.925, "mean_absolute_difference_as_percent_of_the_mean_size": 3.3, "mean_absolute_difference_in_changes_between_members_as_percent_of_their_mean_size": 5.1}}}, {"quantity": "the mean size of ¹⁷O's C_Q over a cell's atoms, in MHz", "methods_and_checks": ["Plane-wave PAW DFT in VASP 6.6.1, with the potentials In_d, Ga_d_GW, Zn, O and H, at 450 eV, in a periodic amorphous cell of about 72 metal atoms, made self-consistent at the one k-point (¼, ¼, ¼). Each run begins with a rough one in PBEsol, which in a charged cell gives a BRMIX warning, as it starts from neutral atoms. Every run is a single point at a structure that r²SCAN relaxed in our DFT code, in a cell that a learned potential had quenched. r²SCAN and LAK are meta-GGAs, and HSE06 is a screened hybrid. A quadrupole coupling, as NMR sees it, is C_Q = eQV_zz/h, where V_zz is the largest principal value in size of the electric field gradient at the nucleus, with the atoms at rest and no spin. η is that tensor's asymmetry, from 0 to 1, and near 1 the sign of C_Q means little. Q is 2.85783 for ²H, −25.58 for ¹⁷O, 772 for ¹¹⁵In, 107 for ⁷¹Ga and 122 for ⁶⁷Zn, in mb (Pyykkö, Mol. Phys. 116, 1328, 2018), the last good to 8%. The cores are frozen, so their polarisation is left out. Semicore r²SCAN frees the s and p shells under the metals' d shells, with their _sv_GW potentials at 520 eV. In, Ga and Zn count as bonded to O within 2.65, 2.35 and 2.5 Å, and to H within 2.45, 2.2 and 2.25, and H to O within 1.3. Against PySCF's r²SCAN with all electrons in 11 small molecules, the gradients at In, Ga and Zn were on average 10 to 12% too small with the usual potentials, and 2 to 4% with semicore ones, which free the next s and p shells. With either they were about 4% too small at O, and 3% too large at H. In four cells of amorphous InGaZnO₄, semicore potentials raised In's by 10%, Ga's by 9% and Zn's by 4%. No value here is corrected for that. In five defects' cells with the usual potentials, a cutoff of 600 eV or four k-points moved an element's in r²SCAN by under 1% on average. No larger cell was tried, and no second code has repeated a film. Against seven measured couplings of Zn, Ga and O in crystalline oxides and hydroxides, r²SCAN's median miss was 20%, which misses our bar of 15%, LAK's 20% and HSE06's 18%. r²SCAN's were 20 to 26% too small at three Ga, 43% at the one Zn, and up to 17% too large at three O. With semicore potentials, which we tried afterwards, its median miss was 18%. We found none at In or H, or in a film."], "members": [{"member": "cell 1", "r²SCAN": 4.27, "LAK": 3.96, "HSE06": 4.43, "semicore r²SCAN": 4.26}, {"member": "cell 2", "r²SCAN": 4.35, "LAK": 4.03, "HSE06": 4.52, "semicore r²SCAN": 4.35}, {"member": "cell 3", "r²SCAN": 4.35, "LAK": 4.02, "HSE06": 4.53, "semicore r²SCAN": 4.35}, {"member": "cell 4", "r²SCAN": 4.33, "LAK": 3.99, "HSE06": 4.52, "semicore r²SCAN": 4.33}, {"member": "cell 5", "r²SCAN": 3.96, "LAK": 3.67, "HSE06": 4.12, "semicore r²SCAN": 3.96}, {"member": "cell 6", "r²SCAN": 4.32, "LAK": 4.0, "HSE06": 4.48, "semicore r²SCAN": 4.31}, {"member": "cell 7", "r²SCAN": 4.19, "LAK": 3.88, "HSE06": 4.37, "semicore r²SCAN": 4.19}, {"member": "cell 8", "r²SCAN": 4.45, "LAK": 4.12, "HSE06": 4.62, "semicore r²SCAN": 4.45}], "agreement": {"margin": 0.02, "all methods": {"on_each_member's_sign": {"agree": 8, "disagree": 0}, "on_each_pair's_order": {"agree": 23, "disagree": 0, "too_close_to_tell": 5}}, "LAK against r²SCAN": {"on_each_member's_sign": {"agree": 8, "disagree": 0}, "on_each_pair's_order": {"agree": 23, "disagree": 0, "too_close_to_tell": 5}, "mean_difference": -0.319, "mean_absolute_difference_as_percent_of_the_mean_size": 7.5, "mean_absolute_difference_in_changes_between_members_as_percent_of_their_mean_size": 11.4}, "HSE06 against r²SCAN": {"on_each_member's_sign": {"agree": 8, "disagree": 0}, "on_each_pair's_order": {"agree": 24, "disagree": 0, "too_close_to_tell": 4}, "mean_difference": 0.171, "mean_absolute_difference_as_percent_of_the_mean_size": 4.0, "mean_absolute_difference_in_changes_between_members_as_percent_of_their_mean_size": 8.3}, "semicore r²SCAN against r²SCAN": {"on_each_member's_sign": {"agree": 8, "disagree": 0}, "on_each_pair's_order": {"agree": 24, "disagree": 0, "too_close_to_tell": 4}, "mean_difference": -0.0025, "mean_absolute_difference_as_percent_of_the_mean_size": 0.1, "mean_absolute_difference_in_changes_between_members_as_percent_of_their_mean_size": 2.7}}}]}